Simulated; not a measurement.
{"formula": "GaAl3As4", "space_group": "P-43m", "property": "a calculation that gave no result", "of": {"calculation": "a search for hops corrected by DFT", "settings": {"ion": "Al", "by": "vacancy", "directions": 1}}, "method": {"name": "a search for hops corrected by DFT, for the crystal as relaxed in r²SCAN", "program": "UPET 0.3.1, and the DFT code"}, "notes": ["The remaining notes are on the crystal's structure and ground state.", "The gap in r²SCAN is typically 20 to 30% too narrow, by our tests."], "structure": {"cell": {"a": 5.677}, "sites": [["Ga", "1a", 0, 0, 0], ["Al", "3c", 0, 0.5, 0.5], ["As", "4e", 0.2504, 0.2504, 0.2504]], "relaxed_in": "r²SCAN", "starting_structure": "an ordered model of a disordered alloy, made by putting other elements into a structure from the Materials Project or the Crystallography Open Database and relaxing it with the learned potential PET-OMat"}, "ground_state": {"method": "r²SCAN", "program": "dft", "energy_above_hull_meV_per_atom": 3, "magnetic_order": "none"}, "notes_on_the_results": {"notes": ["No barrier is given for Al by vacancies, since DFT didn't settle the saddle in 10 steps from the learned potential's structure. The search ran in the learned potential PET-MAD, in a supercell of 64 atoms that repeats every 11.4 Å, with the crystal's lattice held. The vacancy is made by removing Al³⁺, against a uniform background charge. A real vacancy may take a lower charge than that. Energies are counted from the vacancy's lowest form, and the potential's values, in the same supercell, are in brackets. Those come from structures that the potential relaxed and DFT didn't. The hop calculated in r²SCAN is one of 4.01 Å along ⟨110⟩, with its saddle at 2.06 eV (1.38). DFT's steps broke off before they had settled the saddle at 2.06 eV, so that energy is only the last step's, and is no result. The potential's own energies, on structures that it relaxed and DFT didn't, give 1.38 eV in this supercell. Taken as they stand, DFT's give a path in all three directions at 2.06 eV. That figure comes from a run that broke down, so it is no result. In the supercell the potential has 1.38 eV for the saddle that limits its own easiest path, and on the same structures, with no atom moved, a second potential, PET-OMat, has 1.12 eV."]}, "run_times": {"this_calculation": ["The learned potential PET-MAD, relaxations and nudged elastic bands for a vacancy's hops (63 atoms, at least 1 path, minima and saddles relaxed again with 255 atoms): 2.5 min on 16 vCPUs (Intel Xeon).", "The learned potential PET-MAD, finite-difference Hessian to precondition DFT's steps, 2 runs (63 atoms): 43 s each on 4 vCPUs (AMD EPYC).", "r²SCAN single point, 14 runs (63 atoms, 1 k-point, charged cell): 18 to 34 s each on 4 vCPUs (AMD EPYC), summing to 5.6 min.", "Together these used 68 vCPU-minutes."]}}